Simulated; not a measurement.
{"material": "amorphous Ta₅₁Te₄₉ oxide", "nominal_atomic_percent": {"O": 69.28, "Ta": 15.67, "Te": 15.05}, "how_its_cells_were_made": "The learned potential PET-MAD-S 1.6 cooled 6 melts of about 102 atoms (starting temperature 3800 to 4400 K) at 84 to 96 K/ps, with its pressure corrected to DFT's, to 45% of their starting temperature, and then to 300 K in a few ps. VASP, in r²SCAN+rVV10 without spin, then relaxed each glass's atoms and volume at 0 K. Springs kept the hot anions from pairing. So fast a quench leaves more disorder than a real glass has, and the composition may really crystallise or unmix.", "cell": "Number 4 of 6. One cell's values scatter about the glass's.", "atoms_in_the_cell": {"O": 72, "Ta": 16, "Te": 16}, "structure": {"method": "A learned potential's quench, last relaxed in r²SCAN+rVV10 by our DFT code.", "cubic_cell_side_angstrom": 11.592, "positions_angstrom": {"O": [[9.4, 6.58, 9.54], [10.29, 8.18, 11.56], [8.26, 0.97, 2.3], [0.74, 11.47, 9.4], [7.85, 9.91, 7.91], [5.45, 8.6, 7.51], [7.86, 0.66, 5.15], [1.44, 3.91, 6.86], [0.57, 1.83, 5.45], [1.92, 8.05, 4.86], [8.48, 9.68, 4.65], [2.19, 10.4, 0.07], [9.07, 0.62, 8.95], [6.0, 9.23, 10.21], [4.05, 4.21, 5.13], [2.26, 0.65, 3.67], [8.49, 2.1, 11.01], [1.49, 4.17, 11.56], [4.25, 0.28, 1.56], [3.02, 5.79, 1.43], [10.0, 9.7, 9.7], [1.5, 9.59, 6.95], [5.42, 6.25, 6.03], [2.79, 1.23, 10.8], [8.55, 3.81, 8.64], [1.83, 6.71, 7.46], [9.26, 9.64, 2.02], [6.87, 3.98, 5.79], [5.16, 4.79, 2.57], [3.07, 5.99, 9.97], [11.15, 5.14, 1.17], [10.97, 9.07, 5.49], [11.53, 6.35, 5.38], [10.82, 2.33, 7.84], [6.03, 10.94, 3.52], [0.87, 6.63, 2.66], [11.27, 1.76, 10.57], [0.46, 6.39, 10.41], [7.59, 4.46, 0.54], [3.62, 4.61, 8.02], [1.88, 3.46, 3.48], [9.96, 2.87, 1.55], [3.38, 9.9, 3.59], [3.58, 2.87, 1.43], [9.15, 5.18, 5.01], [0.92, 1.75, 1.09], [7.71, 3.3, 3.23], [10.4, 3.98, 10.44], [10.97, 7.91, 7.86], [3.7, 10.03, 9.04], [10.1, 7.59, 3.45], [6.73, 7.02, 1.69], [8.85, 5.63, 2.52], [1.5, 7.89, 0.52], [5.44, 0.2, 10.8], [4.38, 7.15, 3.52], [2.77, 0.59, 7.66], [6.19, 2.11, 0.9], [10.32, 11.5, 3.85], [6.01, 5.02, 8.44], [4.19, 8.29, 0.97], [5.31, 5.93, 11.38], [11.14, 11.04, 0.43], [4.65, 3.24, 10.44], [4.58, 2.0, 3.71], [1.19, 8.9, 9.6], [10.74, 5.07, 7.67], [4.34, 0.09, 5.51], [7.98, 10.69, 11.35], [0.46, 9.61, 3.04], [4.92, 2.43, 7.05], [6.27, 8.53, 4.74]], "Ta": [[9.66, 2.45, 9.51], [4.74, 5.0, 9.86], [4.19, 11.57, 3.4], [1.1, 0.45, 11.24], [4.76, 6.58, 1.64], [11.05, 7.81, 9.76], [5.23, 4.38, 6.65], [11.38, 3.29, 0.35], [7.95, 2.62, 1.16], [4.38, 1.8, 0.17], [10.22, 9.5, 3.81], [2.02, 10.56, 8.39], [3.86, 3.62, 3.24], [9.7, 9.95, 0.28], [1.22, 5.93, 0.68], [0.61, 7.86, 6.33]], "Te": [[5.67, 10.11, 8.48], [2.01, 8.51, 3.03], [8.21, 6.19, 0.86], [6.16, 10.38, 0.17], [9.55, 10.63, 8.09], [3.44, 1.6, 6.21], [8.97, 5.56, 8.0], [6.86, 10.42, 5.17], [9.08, 1.39, 3.94], [1.84, 5.15, 8.53], [10.84, 5.87, 3.63], [0.85, 1.83, 3.53], [7.5, 4.95, 4.15], [2.78, 8.7, 11.01], [11.29, 3.44, 6.4], [4.65, 7.8, 5.33]]}}, "density": {"method": "The volume that VASP's r²SCAN+rVV10 gave after the learned potential's quench.", "known_error": "It was 4% from the measured density (root mean square) in 45 oxide glasses and dense films.", "g_per_cm3": 6.49}, "thermal_conductivity": {"method": "Calculated by the harmonic theory of Allen and Feldman, in r²SCAN+rVV10 without spin, by our plane-wave PAW DFT code. That relaxed the cell's atoms again at its volume, to 0.003 eV/Å, and found its force constants by perturbation theory, at 500 eV and Γ. They were interpolated to 4×4×4 wavevectors, with the long-ranged forces of the Born charges. A mode's diffusivity sums its couplings to the others by the heat flux, and we gave that sum's delta function a Gaussian's standard deviation of 0.97 meV, which is four spacings of the lower half of the modes. The modes have Bose–Einstein statistics, and the structure is frozen at every temperature. Anharmonicity, the long free paths of sound waves, any electrons' heat and a film's interfaces are left out.", "known_error": "It usually reads low, and it failed its check on films. For about 55 bulk oxide glasses at room temperature, it gave a median 0.8 of the measured value, and 0.65 to 1.1 for eight in ten. About a quarter of those were measured as diffusivities, which we multiplied by our own heat capacities. For 19 oxide and nitride films the median was 0.8 too, but that range was 0.5 to 1.6, and it predicted the changes between one laboratory's films no better than assuming none. In–Zn and In–Ga–Zn oxides read 0.45 to 0.75, and no oxide of Hf or Zr could be checked. Other temperatures are nearly unchecked, and the cold values can be much lower still, as Si₃N₄'s was at 100 K.", "at_300_k_w_per_m_k": 0.585, "along_x_y_and_z_at_300_k_w_per_m_k": [0.582, 0.582, 0.592], "by_temperature_w_per_m_k": {"100 K": 0.317, "150 K": 0.421, "200 K": 0.494, "250 K": 0.546, "300 K": 0.585, "400 K": 0.635, "500 K": 0.664, "600 K": 0.682}}, "dielectric_response": {"method": "Perturbation theory in r²SCAN+rVV10 by our DFT code, on a shifted 2×2×2 mesh, with the ions' part from the harmonic modes at Γ. One soft mode can dominate that part in a cell.", "known_error": "These weren't themselves checked against measurements. In 356 oxide cells both constants were a median 2% above those of a method in VASP, whose static constant erred by about 25% against measured oxides. That one was 1.6 to 1.8 times too high for five of nine films with much La or Zr, and only 0.4 to 0.6 of the four highest measured constants, those of Nb₂O₅, SrTa₂O₆, LaLuO₃ and a bismuth borate.", "electronic_dielectric_constant": 4.44, "static_dielectric_constant": 31.1, "mean_born_charges_e": {"O": -2.45, "Ta": 6.62, "Te": 4.4}}, "run_times": ["r²SCAN+rVV10 relaxation, perturbation theory with a field and Allen–Feldman sums in our DFT code (104 atoms): 888 s on 16 vCPUs (AMD EPYC)."]}